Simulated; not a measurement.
{"property": "hyperfine couplings of a paramagnetic defect, as ESR and ENDOR would see them", "host": "α-quartz SiO₂", "formula": "SiO2", "defect": "B on a site of Si next to Zr on a site of Si", "symbol": "B_Si–Zr_Si", "charge": 0, "spin_S": "1/2", "method": "Every coupling is calculated by DFT, and not measured, in the plane-wave PAW program VASP 6.6.1 (a patched build), with the tensors as in Szász, Hornos, Marsman and Gali (Phys. Rev. B 88, 075202). Each is under its method's name: the screened hybrid HSE06; DD-PBE0, an unscreened hybrid with a share of 1/ε∞ = 0.417 of exact exchange (with ε∞ from r²SCAN in our DFT code); the meta-GGA r²SCAN; or the GGA PBEsol. With less exact exchange a trapped carrier tends to spread further. The cell has 144 sites, on r²SCAN's lattice from our DFT code, with the Γ point alone, a cutoff of 400 eV and the PAW files B, O, Si_GW and Zr_sv_GW. The starting structure and the spin came from an earlier search over sites, shapes and spins, in r²SCAN and HSE06 in our DFT code. HSE06 relaxed it at that spin, aiming at forces under 0.05 eV/Å. Each method was then made self-consistent at that one structure and spin, from HSE06's orbitals. The contact term includes VASP's perturbative term for the core's polarisation at B and O, which VASP finds with a GGA's potential in every method. It leaves out the frozen core's polarisation at Si and Zr. The calculation is scalar-relativistic, with no spin–orbit coupling, and so has no g shift and no orbital term. It has no vibrations either. Nuclear spins, moments and abundances are from EasySpin's table, after Stone (IAEA INDC(NDS)-0658 and 0650).", "lab_check": "For nuclei other than transition-metal guests' own, the method passed its check against 73 measured couplings of 45 centres: HSE06's median error in a coupling's size was 7%, with 65 within 30%. DD-PBE0's was 7%, r²SCAN's 10% and PBEsol's 19%. HSE06's median error in 16 measured quadrupole couplings' sizes was 8%, and 58 of 71 centres had the point group of their source's model. Signs weren't checked, and many of the measured values were read from abstracts or from others' tables. Another 8 measured centres have no finished calculation.", "known_error": "In tests in HSE06 on a few centres, the largest coupling of the atom with the most spin changed by up to 7% in a cell twice as large (5 centres, in SiC, AlN, Si₃N₄ and HfO₂), by up to 3% with a higher cutoff and finer grids (9 centres), and by under 1% when relaxed further (10). In the first two of those tests, weaker couplings changed by up to 11% and 6%. All of those were at the Γ point. For five more centres in smaller cells of InGaZnO₄, In₂O₃ and ZnO, three of them at a mean-value point, the higher cutoff and finer grids changed none by over 4%. In narrower gaps the spin reaches further, and the errors are larger: for Se⁺ in Si, in PBEsol, 512 sites on a mesh changed the nearest Si's coupling by about 20%, and a weaker one by over a factor of two. Each PAW file was tested on a few small radicals or free ions, against all-electron X2C in PySCF in the same functional, with the coupling's operator by our own code. Each isotope below has VASP's error in a for the worst test with s-like spin, and for the worst with pure p or d spin, whose a comes from polarisation alone, where there was such a test. Those errors are percentages of the all-electron HSE06 value, and a positive one lies on the side away from zero. With p or d spin, much of r²SCAN's and PBEsol's difference from HSE06 in a is this error in the core's treatment, so b and the atoms' spins compare the functionals more fairly. The field gradients weren't tested in that way. Quadrupole couplings of B, Zn, Ga, Ge and In may be somewhat off. Searching 61 defects again, with three times the random moves, found a lower state at 7 of their 183 stable charges (4%).", "definitions": "Couplings are for H = S·A·I, with the state's whole spin S, and include the sign of the isotope's magnetic moment. The isotropic part a is the contact term. The axial part b is half of the dipolar principal value of largest size, so an axial tensor has a + 2b along its axis and a − b across it. At g = 2, 28.0 MHz splits a line by 1 mT. Vzz is the electric field gradient's principal value of largest size, and η is |Vxx − Vyy|/|Vzz|. In the methods other than HSE06, b and Vzz are from the principal values whose axes lie nearest to HSE06's. An atom's spin is the net spin, in electrons, of all the space that is nearer to it than to any other atom, so a vacancy's is shared among its neighbours. The parts by angular momentum are those within its PAW sphere, which misses much of a diffuse orbital and can take in some of a neighbour's. Places are in Å from the defect's middle. They and the axes are in the Cartesian frame of the primitive cell below. A small v is a vacancy.", "notes": ["A small a of Zr is rough, and wasn't used in finding the point group. The couplings were calculated with VASP's fine grid doubled. "], "structure_in_HSE06": {"in_words": "One B lies on a 4-fold site of Si, with 4 O at 1.40 to 1.49 Å. One Zr lies 0.35 Å from a 4-fold site of Si, with 5 O at 1.91 to 2.84 Å. Those two atoms are 2.97 Å apart.", "atoms_as_element_x_y_z_spin": ["B -0.49 1.06 0.92 -0.01", "Zr 0.49 -1.06 -0.92 0.00", "O -1.22 0.90 2.10 0.01", "O 0.94 0.89 1.11 0.00", "O -0.98 0.17 -0.15 0.60", "O -0.76 2.23 0.05 0.38", "O 1.65 -1.94 0.32 0.00", "O 1.63 -0.50 -2.35 0.01", "O -0.48 -2.46 -1.78 0.00"]}, "spin_on_all_atoms_by_element": {"HSE06": {"B": -0.01, "O": 1.01, "Si": 0.0, "Zr": 0.0}, "DD-PBE0": {"B": -0.02, "O": 1.02, "Si": 0.0, "Zr": 0.0}, "r²SCAN": {"B": -0.01, "O": 1.01, "Si": 0.0, "Zr": 0.0}, "PBEsol": {"B": -0.01, "O": 1.0, "Si": 0.0, "Zr": 0.01}}, "isotopes": {"¹¹B": {"I": "3/2", "γ/2π_MHz/T": 13.663, "Q_barn": 0.04059, "natural_abundance_percent": 80.1, "tests_on_radicals": {"with s-like spin": {"all_electron_a_in_HSE06_MHz": 375, "VASP's_error_percent": {"HSE06": 1, "r²SCAN": 2, "PBEsol": 4}}, "with pure p spin": {"all_electron_a_in_HSE06_MHz": -22.0, "VASP's_error_percent": {"HSE06": 99, "r²SCAN": -81, "PBEsol": 5}}, "VASP's_error_in_b_in_HSE06_percent": 2}}, "⁹¹Zr": {"I": "5/2", "γ/2π_MHz/T": -3.975, "Q_barn": -0.176, "natural_abundance_percent": 11.22, "tests_on_radicals": {"with pure d spin": {"all_electron_a_in_HSE06_MHz": 241, "VASP's_error_percent": {"HSE06": 16, "r²SCAN": 58}}, "with s-like spin": {"all_electron_a_in_HSE06_MHz": -255, "VASP's_error_percent": {"HSE06": -12, "r²SCAN": -9, "PBEsol": -10}}, "VASP's_error_in_b_in_HSE06_percent": 0}}, "¹⁷O": {"I": "5/2", "γ/2π_MHz/T": -5.774, "Q_barn": -0.0256, "natural_abundance_percent": 0.038, "tests_on_radicals": {"with s-like spin": {"all_electron_a_in_HSE06_MHz": -275, "VASP's_error_percent": {"HSE06": 3, "r²SCAN": 15, "PBEsol": 6}}, "with pure p spin": {"all_electron_a_in_HSE06_MHz": -58.8, "VASP's_error_percent": {"HSE06": 5, "r²SCAN": 69, "PBEsol": 19}}, "VASP's_error_in_b_in_HSE06_percent": 2}}, "²⁹Si": {"I": "1/2", "γ/2π_MHz/T": -8.465, "natural_abundance_percent": 4.6832, "tests_on_radicals": {"with s-like spin": {"all_electron_a_in_HSE06_MHz": -416, "VASP's_error_percent": {"HSE06": 1, "r²SCAN": -5, "PBEsol": 2}}, "with pure p spin": {"all_electron_a_in_HSE06_MHz": -145, "VASP's_error_percent": {"HSE06": 3, "r²SCAN": -15, "PBEsol": 8}}, "VASP's_error_in_b_in_HSE06_percent": -1}}}, "about_the_shells": "No symmetry was imposed on the runs. The approximate point group has those of the crystal's operations that keep the nearby atoms within 0.07 Å (0.2 Å in a flexible network, if its bonds match), and the main spins and their couplings within 15%, in HSE06 or on a mesh if one was run. Spins and tensors are averaged over it, since the supercell and its k-point often have less symmetry than the defect. Where they split like nuclei by more than that, the group found is too low. A shell is the nuclei of one element that lie about as far from the defect's middle and whose principal values match within about 5% of the largest, by symmetry or by chance. Its values are their mean, and its place, neighbours and axis are those of one of them. Only the defect's own atoms, those with the most spin and the most strongly coupled are given, and none that lies nearly as close to the defect's image in the next cell. The values are for one frozen structure, whose spin can be gathered on fewer atoms than ESR finds. A real centre that hops or tunnels between like distortions shows their average, and one on another of the host's sites may differ.", "approximate_point_group": "C1", "shells": [{"nucleus": "¹¹B", "count": 1, "role": "the defect's own", "place_Å": "-0.49 1.06 0.92", "from_the_nearest_atom_with_the_most_spin_Å": 1.48, "neighbours": "4 O at 1.40 to 1.49 Å", "spin_on_each_atom": {"HSE06": -0.015, "DD-PBE0": -0.019, "r²SCAN": -0.015, "PBEsol": -0.009}, "spin_in_its_sphere_in_HSE06": {"s": -0.005, "p": -0.011}, "isotropic_a_MHz": {"HSE06": -21.5, "DD-PBE0": -25.5, "r²SCAN": -22.1, "PBEsol": -15.9}, "core's_part_of_a_in_HSE06_MHz": 1.5, "axial_b_MHz": {"HSE06": -2.82, "DD-PBE0": -2.79, "r²SCAN": -2.66, "PBEsol": -2.68}, "principal_values_in_HSE06_MHz": [-27.1, -20.3, -17.1], "axis_of_b_in_HSE06": "0.94 -0.07 -0.33", "quadrupole_coupling_eQVzz/h_MHz": {"HSE06": 1.04, "DD-PBE0": 1.08, "r²SCAN": 1.04, "PBEsol": 0.92}, "η_in_HSE06": 0.59}, {"nucleus": "⁹¹Zr", "count": 1, "role": "the defect's own", "place_Å": "0.49 -1.06 -0.92", "from_the_nearest_atom_with_the_most_spin_Å": 2.06, "neighbours": "5 O at 1.91 to 2.84 Å", "spin_on_each_atom": {"HSE06": 0.003, "DD-PBE0": 0.001, "r²SCAN": 0.001, "PBEsol": 0.005}, "spin_in_its_sphere_in_HSE06": {"p": 0.002, "d": -0.003, "f": 0.001}, "isotropic_a_MHz": {"HSE06": 1.82, "DD-PBE0": 2.54, "r²SCAN": 0.72, "PBEsol": 2.48}, "axial_b_MHz": {"HSE06": -5.16, "DD-PBE0": -5.19, "r²SCAN": -5.29, "PBEsol": -5.22}, "principal_values_in_HSE06_MHz": [-8.49, 7.47, 6.48], "axis_of_b_in_HSE06": "-0.65 -0.31 0.69", "quadrupole_coupling_eQVzz/h_MHz": {"HSE06": 33.7, "DD-PBE0": 34.2, "r²SCAN": 34.1, "PBEsol": 33.4}, "η_in_HSE06": 0.83}, {"nucleus": "¹⁷O", "count": 1, "role": "the one with the most spin in HSE06", "place_Å": "-0.98 0.17 -0.15", "neighbours": "1 B at 1.48 Å and 1 Zr at 2.06 Å", "spin_on_each_atom": {"HSE06": 0.605, "DD-PBE0": 0.657, "r²SCAN": 0.579, "PBEsol": 0.529}, "spin_in_its_sphere_in_HSE06": {"s": 0.011, "p": 0.497}, "isotropic_a_MHz": {"HSE06": -53.4, "DD-PBE0": -67.3, "r²SCAN": -82.3, "PBEsol": -31.0}, "core's_part_of_a_in_HSE06_MHz": 80.4, "axial_b_MHz": {"HSE06": -94.9, "DD-PBE0": -103, "r²SCAN": -90.9, "PBEsol": -80.6}, "principal_values_in_HSE06_MHz": [-243, 41.9, 41.0], "axis_of_b_in_HSE06": "0.11 0.89 -0.44", "quadrupole_coupling_eQVzz/h_MHz": {"HSE06": -9.8, "DD-PBE0": -10.9, "r²SCAN": -9.23, "PBEsol": -7.97}, "η_in_HSE06": 0.53}, {"nucleus": "¹⁷O", "count": 1, "place_Å": "-0.76 2.23 0.05", "from_the_nearest_atom_with_the_most_spin_Å": 2.09, "neighbours": "1 B at 1.49 Å and 1 Si at 1.64 Å", "spin_on_each_atom": {"HSE06": 0.379, "DD-PBE0": 0.349, "r²SCAN": 0.383, "PBEsol": 0.38}, "spin_in_its_sphere_in_HSE06": {"s": 0.007, "p": 0.325}, "isotropic_a_MHz": {"HSE06": -34.2, "DD-PBE0": -43.9, "r²SCAN": -53.0, "PBEsol": -19.2}, "core's_part_of_a_in_HSE06_MHz": 54.0, "axial_b_MHz": {"HSE06": -64.2, "DD-PBE0": -60.6, "r²SCAN": -64.3, "PBEsol": -61.5}, "principal_values_in_HSE06_MHz": [-163, 30.2, 29.8], "axis_of_b_in_HSE06": "0.09 0.89 0.46", "quadrupole_coupling_eQVzz/h_MHz": {"HSE06": 7.79, "DD-PBE0": 7.57, "r²SCAN": 7.6, "PBEsol": 7.44}, "η_in_HSE06": 0.43}, {"nucleus": "²⁹Si", "count": 1, "place_Å": "-1.74 2.92 -1.08", "from_the_nearest_atom_with_the_most_spin_Å": 3.01, "neighbours": "4 O at 1.60 to 1.64 Å", "spin_on_each_atom": {"HSE06": 0.0, "DD-PBE0": -0.002, "r²SCAN": -0.001, "PBEsol": 0.002}, "spin_in_its_sphere_in_HSE06": {"s": -0.001, "p": -0.003, "d": 0.002}, "isotropic_a_MHz": {"HSE06": 12.7, "DD-PBE0": 13.9, "r²SCAN": 13.5, "PBEsol": 10.0}, "axial_b_MHz": {"HSE06": -0.63, "DD-PBE0": -0.48, "r²SCAN": -0.65, "PBEsol": -0.79}, "principal_values_in_HSE06_MHz": [13.9, 12.8, 11.5]}, {"nucleus": "²⁹Si", "count": 1, "place_Å": "2.18 0.86 -2.99", "from_the_nearest_atom_with_the_most_spin_Å": 4.3, "neighbours": "4 O at 1.60 to 1.61 Å", "spin_on_each_atom": {"HSE06": 0.001, "DD-PBE0": 0.0, "r²SCAN": 0.001, "PBEsol": 0.001}, "isotropic_a_MHz": {"HSE06": -1.23, "DD-PBE0": -1.02, "r²SCAN": -1.45, "PBEsol": -1.5}, "axial_b_MHz": {"HSE06": -0.21, "DD-PBE0": -0.2, "r²SCAN": -0.23, "PBEsol": -0.25}, "principal_values_in_HSE06_MHz": [-1.66, -1.17, -0.87], "axis_of_b_in_HSE06": "0.59 0.55 -0.59"}, {"nucleus": "²⁹Si", "count": 1, "place_Å": "1.96 0.70 2.36", "from_the_nearest_atom_with_the_most_spin_Å": 3.9, "neighbours": "4 O at 1.61 to 1.63 Å", "spin_on_each_atom": {"HSE06": -0.001, "DD-PBE0": -0.001, "r²SCAN": -0.001, "PBEsol": -0.001}, "isotropic_a_MHz": {"HSE06": 1.45, "DD-PBE0": 1.54, "r²SCAN": 1.62, "PBEsol": 1.4}, "axial_b_MHz": {"HSE06": -0.16, "DD-PBE0": -0.16, "r²SCAN": -0.15, "PBEsol": -0.17}, "principal_values_in_HSE06_MHz": [1.63, 1.6, 1.13], "axis_of_b_in_HSE06": "0.77 0.04 0.63"}, {"nucleus": "²⁹Si", "count": 1, "place_Å": "-2.75 0.89 2.56", "from_the_nearest_atom_with_the_most_spin_Å": 3.32, "neighbours": "4 O at 1.60 to 1.62 Å", "spin_on_each_atom": {"HSE06": 0.0, "DD-PBE0": 0.0, "r²SCAN": 0.0, "PBEsol": 0.0}, "isotropic_a_MHz": {"HSE06": 0.58, "DD-PBE0": 0.5, "r²SCAN": 0.86, "PBEsol": 0.99}, "axial_b_MHz": {"HSE06": -0.32, "DD-PBE0": -0.32, "r²SCAN": -0.31, "PBEsol": -0.31}, "principal_values_in_HSE06_MHz": [0.95, 0.84, -0.05], "axis_of_b_in_HSE06": "-0.58 0.03 0.81"}], "agreement_between_methods": {"about": "Each is against HSE06. The overlap is 1 − Σ|s − s′|/Σ(|s| + |s′|) over all atoms, and is 1 where their spins are the same. The counts and the mean are over the shells above that have a principal value of 5 MHz or more in HSE06, and the mean is of the changes' sizes, in the principal value whose axis lies nearest to that of HSE06's largest.", "DD-PBE0": {"overlap_of_the_atoms'_spins": 0.95, "shells_with_the_same_sign_of_a": "5 of 5", "same_strongest_shell": true, "mean_change_in_the_largest_principal_value_percent": 9}, "r²SCAN": {"overlap_of_the_atoms'_spins": 0.97, "shells_with_the_same_sign_of_a": "5 of 5", "same_strongest_shell": true, "mean_change_in_the_largest_principal_value_percent": 8}, "PBEsol": {"overlap_of_the_atoms'_spins": 0.93, "shells_with_the_same_sign_of_a": "5 of 5", "same_strongest_shell": true, "mean_change_in_the_largest_principal_value_percent": 16}}, "host_crystal": {"space_group": "P3_221", "primitive_cell_Å": ["4.9192 0.0000 0.0000", "-2.4596 4.2602 0.0000", "0.0000 0.0000 5.4160"], "supercell_matrix": [[-2, 1, 0], [-2, -3, 0], [2, 1, 2]], "nearest_image_Å": 13}, "run_times": ["a rough start in PBEsol or PBEsol+U, an HSE06 relaxation, and the couplings in HSE06 and then in the three other methods, in VASP (144 atoms): 5,009 s on 16 vCPUs (Intel Xeon)."]}